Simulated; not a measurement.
{"formula": "KNiF3", "space_group": "Pm-3m", "property": "relaxed structure and ground state", "method": {"name": "optB88-vdW", "program": "VASP 6.6.1", "in_general": "The crystal is relaxed with density functional theory in VASP, a plane-wave PAW code, using optB88-vdW, a nonlocal van der Waals functional, with spin. DFT starts from a learned potential's guess (PET-MAD or PET-OMat) where that lies near the starting structure, and from the starting structure too where the guess goes far. A few collinear magnetic orders are tried wherever a moment survives, and the relaxation keeps the starting symmetry unless such an order lowers it. All this is at 0 K, for perfectly ordered crystals, without zero-point energy, spin–orbit coupling or a Hubbard U. VASP gives the energies, forces and stresses, and our own optimiser moves the atoms and the cell, with the stress corrected for the finite cutoff.", "caveats": ["This functional's exchange is a GGA's, which makes a magnetic insulator's gap far too narrow, or closes it. In our test rev-vdW-DF2 gave NiCl₂ 1.0 eV, where HSE06 gave 4.2."]}, "notes": ["This functional's exchange is a GGA's, which makes a magnetic insulator's gap far too narrow, or closes it. In our test rev-vdW-DF2 gave NiCl₂ 1.0 eV, where HSE06 gave 4.2."], "values": {"volume_Å3_per_atom": 12.99, "density_g_per_cm3": 3.96, "formation_energy_eV_per_atom": -2.425, "band_gap_eV": 1.58, "least_direct_gap_eV": 1.6, "magnetic_order": "antiferromagnetic", "net_spin_moment_μB_per_formula_unit": 0.0, "largest_atomic_spin_moment_μB": 1.54}, "structure": {"cell": {"a": 4.02}, "sites": [["K", "1a", 0, 0, 0], ["Ni", "1b", 0.5, 0.5, 0.5], ["F", "3c", 0, 0.5, 0.5]], "relaxed_in": "optB88-vdW", "starting_structure": "a measured one from the Crystallography Open Database", "before_relaxation": {"space_group": "Pm-3m", "cell": {"a": 4}, "sites": [["K", "1a", 0, 0, 0], ["Ni", "1b", 0.5, 0.5, 0.5], ["F", "3c", 0, 0.5, 0.5]]}}, "measured": ["Measured at an unlisted temperature: a = 4.000 Å (Wyckoff, The Structure of Crystals, second edition, 1931; COD 5910032). Cells that old were often given in kX units, and so may be 0.2% too short. The relaxed volume is 1.5% larger."], "notes_on_the_results": {"notes": ["Relaxed KNiF₃: space group Pm-3m, 5 atoms in the primitive cell, 12.99 Å³ per atom, 3.96 g/cm³", "Neighbours: K has 12 F at 2.84 Å [KF₁₂ cuboctahedron]. Ni has 6 F at 2.01 Å [NiF₆ octahedron]. F has 2 Ni at 2.01 Å (180° apart) and 4 K at 2.84 Å. The shortest K–Ni distance is 3.48 Å.", "Formation energy: −2.425 eV per atom, from bcc K (space group Im-3m), ferromagnetic fcc Ni (space group Fm-3m) and F₂ molecules.", "Magnetism: antiferromagnetic, with no net moment. Spins are opposed in all of the Ni–Ni pairs at 4.02 Å and in none at 5.69 Å. The spins form alternating (111) layers, 2.3 Å apart. The pairs that F bridges at over 140° are Ni–F–Ni at 4.02 Å (180°), all opposed. The moments within atomic spheres, whose radii are about 0.4 of each atom's shortest bond and so grow with it, are Ni ±1.54 μB.", "This is the lowest state found from five collinear starts. On the structure relaxed from parallel spins, rougher runs with fewer k-points give the states these energies in meV per Ni, by the share of Ni–Ni pairs that are opposed: this order (all at 4.04 Å), −204; 2/3 at 4.04 Å, −142; 1/3 at 4.04 Å, −74; parallel, 0. With each relaxed and with the full k-points, this state lies 205 meV per Ni below parallel spins. The list leaves out the state without moments, which lies at +442.", "Band gap (optB88-vdW): 1.58 eV, indirect. The least direct gap is 1.60 eV. That is in the zone of the magnetic cell, which is twice as large as the crystal's primitive cell and folds its bands."]}, "run_times": {"this_calculation": ["VASP, optB88-vdW single point, 9 runs: from 16 s (5 atoms, 128 k-points, light settings) to 84 s (5 atoms, 5×5×5 k-mesh, spin-polarised, light settings) on 16 vCPUs, summing to 6.7 min.", "The learned potential PET-OMat, finite-difference Hessian to precondition DFT's relaxation, 2 runs: 10 s (5 atoms) and 10 s (10 atoms) on 4 vCPUs (AMD EPYC).", "VASP, optB88-vdW relaxation, 2 runs (spin-polarised): 59 s (5 atoms, 128 k-points, 2 steps) and 6.2 min (10 atoms, 4×4×4 k-mesh, 8 steps) on 16 vCPUs (AMD EPYC).", "VASP, optB88-vdW single point with band energies (10 atoms, 6×6×6 k-mesh, bands at 38 k-points, spin-polarised): 2.0 min on 16 vCPUs (AMD EPYC).", "Together these used 4.2 vCPU-hours."]}}